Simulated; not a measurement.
{"material": "amorphous SiO₂/largely crystalline HfO₂ with an oxide layer of 50% Mo and 50% P", "family": "dipole layers between amorphous silica and largely crystalline hafnia", "design": {"dopant": "Mo", "codopant": "P", "share": 50}, "added_cations_1e14_per_cm2": {"Mo": 3.63, "P": 3.63}, "method": "Learned potentials made this structure. NEP89 quenched the two films, and PET-MAD relaxed them, and then, with every mass set to 25 u, melted the middle of the stack at 5000 K, held it at 3200 K for 4.5 ps, cooled it to 1400 K in 9 ps and then to 100 K, and relaxed it. r²SCAN at 500 eV (PAW, Γ point, dipole correction) then relaxed it for up to 12 steps, towards 0.12 eV/Å. Atoms tagged 0 stayed where the potentials put them, and those tagged 2 moved as one body. The undoped stacks' and crystalline oxides' values were calculated beforehand in the DFT code, with the same PAW files. A threshold shift is the vacuum step of a blank, which is the same stack with a layer of HfO₂, less this stack's. In trials with P alone, no chain of bonds joined the silica to the hafnia in 3 of 16 cells. The shift of such a cell is that of two separate faces with the oxide between them, and not of a bonded gate stack.", "check_against_measurements": "This method missed its check: for six elements, differences between mean shifts were 0.32 V off, where 0.25 was allowed and predicting no change gives 0.44. That supports a large change's direction, and not its size. The other quantities are unchecked. No measured shift was compared for Mo. No measured shift was compared for P.", "limits": "There is no silicon channel, gate metal or fixed charge, and the layer was put at the interface by hand. The potentials have no explicit long-range electrostatics. PET-MAD's energies favour large dipoles more than r²SCAN's do, so it probably exaggerates differences between layers. The slab's free faces can set its gap. The melt's height is fixed by an assumed volume for each oxide, which the added thickness mostly repeats.", "note": "This is one small glass. Its step scatters from glass to glass by 0.6 to 1.2 V, depending on the layer, so only the mean of many is a prediction. A state's shares are as the DFT code divides it among the atoms, and another division would give other shares.", "zero_of_the_shifts": "The blank only adds HfO₂ to HfO₂, which should shift nothing, yet its vacuum step lies 0.26 ± 0.05 V from that of the stack with no layer, for an unknown cause. So the zero of these shifts is unsure by about that much, and those from the blank were mostly more negative than the measured ones.", "threshold_shift_of_all_cells_V": {"mean": -0.335, "standard_error": 0.084, "cells": 124, "mean_from_the_stack_with_no_layer": -0.061}, "r2SCAN": {"vacuum_step_hafnia_less_silica_eV": -0.665, "slab_gap_eV": 2.089, "highest_filled_state_shares": {"O": 0.94, "Si": 0.0, "Hf": 0.01, "P": 0.04, "Mo": 0.0}, "lowest_empty_state_shares": {"O": 0.37, "Si": 0.0, "Hf": 0.05, "P": 0.0, "Mo": 0.58}, "threshold_shift_V": -0.752, "largest_force_left_eV_per_angstrom": 0.092, "dopants": {"Mo": {"effective_coordination_number": 4.64, "oxygen_bond_angstrom": 1.84, "share_of_its_oxygens_on_Si": 0.1, "share_of_its_oxygens_on_Hf": 0.7}, "P": {"effective_coordination_number": 3.94, "oxygen_bond_angstrom": 1.531, "share_of_its_oxygens_on_Si": 0.25, "share_of_its_oxygens_on_Hf": 0.5}}, "Si_O_Si_bridges": 44, "oxygens_on_one_Si": 8, "O_O_bonds": 0}, "structure_from_the_learned_potentials": {"cell_angstrom": [10.5, 10.5, 31.0], "elements": "O O O O O O Si O O O O O Si Si O O Si O O Si O O Si Si O O O Si O Si Si O O O O O Si O O O Si O O Si Si Si O Si Si Si Si Si O O Si Si O O O O O Si O O Si O O O O O O O Hf O Hf Hf O Hf Hf Hf O Hf O O O O O O O Hf Hf O Hf Hf O O O O Hf O O O Hf O O O O Hf O O O O O Hf O O O Hf Hf Hf O Hf O O O Hf Hf O O O O O O O O O O Hf Hf O O O Hf O P Mo O O Mo O O O O O O O Mo O O O O P P O O O O O O O Mo P O O", "tags": "110111010000111101000011111101010110011010100010111110011111100110000001211121212222122121212111212211212112111221112111122221221122122221211122111111111111111111111111111111", "positions_angstrom": [[9.72, 4.96, 10.359], [0.703, 0.139, 15.787], [5.738, 10.232, 6.502], [5.169, 7.465, 13.481], [4.302, 5.748, 11.182], [4.826, 1.469, 10.639], [6.43, 6.566, 7.73], [2.477, 7.476, 12.172], [1.25, 0.537, 7.615], [0.655, 1.933, 5.494], [3.642, 8.702, 6.94], [6.142, 5.999, 9.252], [6.914, 3.722, 12.843], [5.09, 6.763, 10.215], [10.074, 1.233, 9.269], [5.486, 10.101, 12.467], [0.728, 7.141, 8.131], [2.3, 1.938, 9.58], [9.621, 7.134, 5.584], [8.644, 1.46, 8.469], [10.139, 5.967, 7.888], [3.02, 0.403, 5.822], [4.899, 5.956, 14.048], [10.324, 2.203, 12.865], [0.743, 9.422, 12.184], [9.535, 2.718, 11.589], [9.335, 8.675, 14.764], [2.946, 5.929, 12.063], [0.461, 9.756, 5.389], [5.909, 8.541, 12.514], [0.999, 1.764, 8.651], [2.812, 9.24, 16.378], [2.16, 6.698, 7.478], [0.796, 7.074, 9.759], [7.493, 4.346, 11.477], [4.944, 6.432, 7.016], [1.363, 0.512, 5.998], [8.105, 2.764, 9.389], [1.174, 1.501, 12.371], [7.773, 0.113, 8.243], [3.523, 0.883, 9.865], [8.379, 9.39, 6.072], [5.84, 4.747, 13.464], [7.14, 9.61, 7.13], [4.124, 10.233, 6.879], [3.674, 7.267, 7.651], [6.562, 2.148, 12.477], [10.28, 2.947, 6.479], [1.042, 7.96, 12.816], [1.894, 0.059, 12.358], [1.71, 9.569, 15.135], [8.71, 3.691, 10.612], [7.454, 8.584, 13.093], [0.056, 8.493, 7.535], [9.87, 8.713, 6.083], [5.244, 1.204, 12.204], [4.206, 1.762, 13.271], [2.512, 10.296, 13.864], [3.408, 5.502, 13.562], [7.067, 6.864, 20.02], [10.459, 6.866, 12.244], [9.252, 5.818, 6.532], [8.962, 2.128, 7.017], [5.861, 7.929, 11.027], [0.362, 5.983, 10.905], [9.746, 4.379, 5.888], [3.961, 7.389, 9.246], [6.796, 8.162, 7.793], [7.65, 5.815, 6.937], [4.055, 0.388, 8.373], [0.745, 3.134, 7.795], [2.881, 10.42, 11.048], [5.196, 6.641, 24.081], [9.006, 3.935, 21.199], [3.389, 8.295, 21.532], [10.436, 2.288, 20.971], [5.195, 2.757, 25.554], [6.931, 8.313, 21.468], [3.445, 4.053, 25.184], [4.154, 2.241, 15.21], [1.696, 2.758, 25.556], [6.947, 9.304, 25.182], [10.446, 0.274, 23.796], [6.945, 2.804, 23.6], [5.081, 9.478, 21.334], [5.198, 8.009, 25.552], [5.195, 10.45, 25.606], [10.317, 8.616, 19.476], [3.444, 2.802, 23.599], [1.927, 5.556, 20.29], [3.446, 9.304, 25.182], [8.719, 1.6, 21.948], [6.943, 4.053, 25.184], [10.481, 4.547, 17.509], [0.212, 3.509, 13.811], [6.718, 1.775, 19.761], [3.446, 0.276, 23.792], [6.183, 1.998, 15.28], [8.694, 6.64, 24.082], [10.449, 8.054, 23.595], [3.798, 4.529, 20.708], [9.221, 5.876, 16.416], [10.446, 9.301, 25.183], [6.702, 4.582, 20.785], [3.447, 5.526, 23.795], [1.842, 0.266, 18.182], [3.458, 7.032, 19.958], [1.695, 6.64, 24.08], [1.033, 5.055, 15.637], [1.41, 5.406, 18.413], [0.565, 2.848, 16.291], [8.696, 8.008, 25.553], [8.695, 10.45, 25.611], [7.088, 2.692, 21.443], [5.121, 5.52, 18.1], [5.222, 1.779, 21.908], [10.446, 2.801, 23.602], [5.233, 0.507, 19.963], [0.108, 1.126, 17.517], [3.206, 2.684, 21.42], [8.82, 9.234, 21.37], [5.197, 1.39, 24.081], [3.447, 8.053, 23.597], [1.695, 5.199, 25.607], [5.195, 5.2, 25.608], [5.191, 5.848, 20.063], [1.696, 1.39, 24.083], [8.697, 2.759, 25.557], [5.245, 6.948, 21.918], [7.061, 9.604, 19.729], [8.692, 5.199, 25.61], [6.944, 5.526, 23.794], [1.801, 6.787, 21.982], [6.949, 8.054, 23.596], [1.695, 8.008, 25.551], [6.948, 0.278, 23.794], [1.696, 10.449, 25.609], [0.074, 8.111, 21.48], [10.445, 4.053, 25.186], [1.588, 1.511, 21.926], [3.649, 1.651, 19.854], [8.521, 6.81, 21.992], [8.698, 1.391, 24.085], [10.443, 5.526, 23.796], [7.846, 8.946, 14.556], [7.913, 1.814, 14.911], [1.698, 9.246, 21.358], [4.467, 3.783, 16.428], [8.886, 9.65, 19.278], [3.658, 1.018, 16.649], [1.281, 8.151, 14.421], [9.919, 0.68, 19.698], [0.223, 8.049, 16.91], [5.037, 6.03, 15.655], [8.014, 3.471, 14.043], [9.357, 1.258, 13.755], [9.13, 7.625, 16.551], [2.445, 3.108, 14.679], [8.333, 8.004, 18.11], [8.845, 5.126, 18.801], [6.896, 4.519, 16.584], [5.492, 4.918, 16.718], [1.114, 3.675, 15.063], [1.409, 3.77, 20.985], [7.445, 10.412, 14.784], [10.35, 6.212, 20.52], [4.213, 9.886, 18.443], [7.219, 8.058, 15.618], [8.707, 2.018, 16.404], [1.699, 5.133, 11.381], [8.528, 5.543, 20.458], [3.127, 10.322, 17.47], [9.041, 10.323, 17.585], [10.49, 2.865, 18.758]]}, "structure_after_r2SCAN": {"cell_angstrom": [10.5, 10.5, 31.0], "elements": "O O O O O O Si O O O O O Si Si O O Si O O Si O O Si Si O O O Si O Si Si O O O O O Si O O O Si O O Si Si Si O Si Si Si Si Si O O Si Si O O O O O Si O O Si O O O O O O O Hf O Hf Hf O Hf Hf Hf O Hf O O O O O O O Hf Hf O Hf Hf O O O O Hf O O O Hf O O O O Hf O O O O O Hf O O O Hf Hf Hf O Hf O O O Hf Hf O O O O O O O O O O Hf Hf O O O Hf O P Mo O O Mo O O O O O O O Mo O O O O P P O O O O O O O Mo P O O", "tags": "110111010000111101000011111101010110011010100010111110011111100110000001211121212222122121212111212211212112111221112111122221221122122221211122111111111111111111111111111111", "positions_angstrom": [[9.67, 4.841, 10.276], [0.569, -0.187, 15.68], [5.738, 10.232, 6.502], [5.041, 7.312, 13.485], [4.267, 5.592, 11.088], [4.801, 1.339, 10.646], [6.43, 6.566, 7.73], [2.441, 7.272, 12.085], [1.25, 0.537, 7.615], [0.655, 1.933, 5.494], [3.642, 8.702, 6.94], [6.142, 5.999, 9.252], [6.872, 3.58, 12.855], [5.044, 6.685, 10.204], [10.072, 1.242, 9.26], [5.456, 9.963, 12.5], [0.728, 7.141, 8.131], [2.294, 1.906, 9.593], [9.621, 7.134, 5.584], [8.644, 1.46, 8.469], [10.139, 5.967, 7.888], [3.02, 0.403, 5.822], [4.799, 5.78, 14.019], [10.211, 1.971, 12.808], [0.697, 9.197, 12.071], [9.472, 2.602, 11.556], [9.268, 8.312, 14.714], [2.906, 5.723, 11.97], [0.461, 9.756, 5.389], [5.824, 8.39, 12.548], [0.999, 1.764, 8.651], [2.728, 8.945, 16.235], [2.16, 6.698, 7.478], [0.783, 7.003, 9.752], [7.468, 4.239, 11.511], [4.944, 6.432, 7.016], [1.363, 0.512, 5.998], [8.033, 2.711, 9.379], [1.054, 1.276, 12.284], [7.773, 0.113, 8.243], [3.488, 0.815, 9.86], [8.379, 9.39, 6.072], [5.802, 4.623, 13.443], [7.14, 9.61, 7.13], [4.124, 10.233, 6.879], [3.674, 7.267, 7.651], [6.514, 2.009, 12.476], [10.28, 2.947, 6.479], [1.001, 7.743, 12.716], [1.815, -0.139, 12.271], [1.626, 9.308, 15.026], [8.661, 3.602, 10.608], [7.375, 8.325, 13.084], [0.056, 8.493, 7.535], [9.87, 8.713, 6.083], [5.205, 1.058, 12.203], [4.124, 1.592, 13.225], [2.431, 10.082, 13.777], [3.343, 5.277, 13.468], [6.888, 6.354, 19.933], [10.414, 6.649, 12.183], [9.252, 5.818, 6.532], [8.962, 2.128, 7.017], [5.787, 7.827, 11.052], [0.332, 5.834, 10.819], [9.746, 4.379, 5.888], [3.961, 7.389, 9.246], [6.796, 8.162, 7.793], [7.65, 5.815, 6.937], [4.055, 0.388, 8.373], [0.745, 3.134, 7.795], [2.816, 10.293, 10.968], [5.004, 6.081, 24.007], [8.799, 3.395, 21.086], [3.206, 7.76, 21.469], [10.252, 1.763, 20.911], [5.003, 2.197, 25.48], [6.756, 7.792, 21.389], [3.253, 3.493, 25.11], [4.046, 1.919, 15.191], [1.504, 2.198, 25.483], [6.754, 8.744, 25.108], [10.254, -0.286, 23.722], [6.753, 2.243, 23.526], [4.9, 8.93, 21.236], [5.006, 7.449, 25.478], [5.003, 9.889, 25.532], [10.189, 8.116, 19.43], [3.251, 2.242, 23.526], [1.751, 5.019, 20.242], [3.253, 8.743, 25.108], [8.531, 1.06, 21.875], [6.751, 3.493, 25.11], [10.308, 4.106, 17.447], [0.104, 3.219, 13.808], [6.546, 1.288, 19.68], [3.253, -0.285, 23.719], [6.078, 1.664, 15.24], [8.501, 6.079, 24.008], [10.257, 7.494, 23.522], [3.618, 3.978, 20.623], [9.121, 5.496, 16.311], [10.254, 8.741, 25.109], [6.517, 4.069, 20.723], [3.254, 4.966, 23.721], [1.696, -0.156, 18.091], [3.271, 6.494, 19.909], [1.503, 6.079, 24.006], [0.954, 4.693, 15.648], [1.213, 4.933, 18.381], [0.487, 2.452, 16.241], [8.504, 7.448, 25.479], [8.503, 9.89, 25.537], [6.92, 2.177, 21.37], [4.952, 5.148, 18.041], [5.049, 1.218, 21.832], [10.254, 2.241, 23.528], [5.078, 0.009, 19.899], [-0.064, 0.694, 17.449], [3.019, 2.141, 21.349], [8.648, 8.685, 21.298], [5.004, 0.83, 24.008], [3.254, 7.492, 23.524], [1.503, 4.639, 25.534], [5.003, 4.639, 25.535], [4.996, 5.318, 20.022], [1.503, 0.829, 24.01], [8.505, 2.198, 25.483], [5.066, 6.404, 21.846], [6.923, 9.119, 19.675], [8.5, 4.639, 25.536], [6.752, 4.965, 23.721], [1.617, 6.24, 21.917], [6.757, 7.494, 23.523], [1.503, 7.448, 25.477], [6.756, -0.283, 23.72], [1.504, 9.889, 25.536], [-0.11, 7.57, 21.411], [10.252, 3.493, 25.112], [1.404, 0.97, 21.853], [3.484, 1.14, 19.777], [8.324, 6.26, 21.92], [8.505, 0.831, 24.011], [10.251, 4.966, 23.722], [7.793, 8.654, 14.55], [7.811, 1.546, 14.851], [1.517, 8.703, 21.322], [4.346, 3.513, 16.292], [8.753, 9.139, 19.202], [3.542, 0.713, 16.646], [1.224, 7.897, 14.314], [9.773, 0.179, 19.629], [0.135, 7.653, 16.87], [4.891, 5.807, 15.631], [7.923, 3.255, 14.074], [9.207, 1.006, 13.624], [9.049, 7.234, 16.483], [2.341, 2.769, 14.613], [8.235, 7.532, 18.058], [8.668, 4.649, 18.708], [6.756, 4.266, 16.49], [5.351, 4.65, 16.638], [1.028, 3.326, 15.05], [1.232, 3.231, 20.92], [7.432, 10.121, 14.782], [10.156, 5.676, 20.475], [4.082, 9.455, 18.328], [7.134, 7.774, 15.595], [8.62, 1.68, 16.352], [1.663, 4.952, 11.251], [8.327, 5.031, 20.371], [3.003, 9.97, 17.391], [8.897, 9.865, 17.506], [10.301, 2.404, 18.682]]}, "run_times": ["melt and quench of 2 cells with the learned potential PET-MAD, 64 runs (174 atoms): 2,265 to 5,448 s each on 4 vCPUs (AMD EPYC, Intel Xeon).", "r²SCAN relaxation, 127 runs (174 atoms): 117 to 1,138 s each on 16 vCPUs (AMD EPYC, Intel Xeon).", "HSE06 single point, 4 runs (174 atoms): 547 to 857 s each on 16 vCPUs (AMD EPYC)."]}